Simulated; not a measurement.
{"formula": "Tl2Hg3S4", "space_group": "C2/c", "property": "relaxed structure and ground state", "method": {"name": "vdW-DF-cx", "program": "VASP 6.6.1", "in_general": "The crystal is relaxed with density functional theory in VASP, a plane-wave PAW code, using vdW-DF-cx, a nonlocal van der Waals functional, with spin. DFT starts from a learned potential's guess (PET-MAD or PET-OMat) where that lies near the starting structure, and from the starting structure too where the guess goes far. A few collinear magnetic orders are tried wherever a moment survives, and the relaxation keeps the starting symmetry unless such an order lowers it. All this is at 0 K, for perfectly ordered crystals, without zero-point energy, spin–orbit coupling or a Hubbard U. VASP gives the energies, forces and stresses, and our own optimiser moves the atoms and the cell, with the stress corrected for the finite cutoff.", "caveats": ["Spin–orbit coupling, which is left out, may narrow this gap. In our tests on 202 insulators with thallium, pooled over methods from PBE and r²SCAN to hybrids and G₀W₀, it took 0.15 eV off the gap in the median, and up to 1.0."]}, "values": {"volume_Å3_per_atom": 25.08, "density_g_per_cm3": 8.38, "formation_energy_eV_per_atom": -0.234, "band_gap_eV": 1.39, "least_direct_gap_eV": 1.6, "magnetic_order": "none"}, "structure": {"cell": {"a": 11.483, "b": 6.731, "c": 12.918, "beta": 115.27}, "sites": [["Tl", "8f", 0.1714, 0.0805, 0.049], ["Hg", "4e", 0, 0.128, 0.25], ["Hg", "8f", 0.0592, 0.3853, 0.6528], ["S", "8f", 0.0915, 0.3532, 0.4289], ["S", "8f", 0.1826, 0.1097, 0.7585]], "relaxed_in": "vdW-DF-cx", "starting_structure": "a measured one from the Crystallography Open Database", "before_relaxation": {"space_group": "C2/c", "cell": {"a": 11.493, "b": 6.695, "c": 12.937, "beta": 114.98}, "sites": [["Tl", "8f", 0.174, 0.0785, 0.0494], ["Hg", "4e", 0, 0.1252, 0.25], ["Hg", "8f", 0.0616, 0.3869, 0.6522], ["S", "8f", 0.0871, 0.3527, 0.4256], ["S", "8f", 0.1787, 0.1093, 0.7566]]}}, "measured": ["Measured at an unlisted temperature: a = 11.493 Å, b = 6.695 Å, c = 12.937 Å and β = 114.98° (Johnsen et al., Chemistry of Materials, 2011; COD 4000817). The relaxed volume is 0.1% larger. In the measured cell, the relaxed fractional coordinates put every atom within 0.06 Å of its measured place."], "notes_on_the_results": {"notes": ["Relaxed Tl₂Hg₃S₄: space group C2/c, 18 atoms in the primitive cell, 25.08 Å³ per atom, 8.38 g/cm³", "Neighbours: Tl has 4 S at 2.95 to 3.25 Å, 2 Tl at 3.47 and 3.74 Å and 1 Hg at 3.48 Å [TlS₄, all to one side, with angles of 70 to 158°; 1 more S at 3.65 Å]. Hg1 has 4 S (2 at 2.58 and 2 at 2.60 Å) [HgS₄ tetrahedron, angles 104 to 114°]. Hg2 has 4 S (2 at 2.38 and 2 at 3.08 Å, the nearest two 167° apart), 1 Hg at 3.33 Å and 1 Tl at 3.48 Å [HgS₄, with angles of 84 to 167°]. S1 has 3 Hg (1 at 2.38, 1 at 2.58 and 1 at 3.08 Å, the nearest two 96° apart) and 2 Tl at 3.03 and 3.25 Å. S2 has 3 Hg (1 at 2.38, 1 at 2.60 and 1 at 3.08 Å, the nearest two 101° apart) and 2 Tl at 2.95 and 3.13 Å.", "Formation energy: −0.234 eV per atom, from hcp Tl (space group P6_3/mmc), β-Hg (space group I4/mmm; vdW-DF-cx puts this form 13 meV per atom lower than α-Hg) and orthorhombic S₈ (space group Fddd).", "Magnetism: no moments survive from a start with parallel spins.", "Band gap (vdW-DF-cx): 1.39 eV, indirect, from a point near k = (0.72, 0.4, −0.23) to Γ. The least direct gap is 1.60 eV, at Γ. Spin–orbit coupling, which is left out, may narrow this gap. In our tests on 202 insulators with thallium, pooled over methods from PBE and r²SCAN to hybrids and G₀W₀, it took 0.15 eV off the gap in the median, and up to 1.0. Here k is in the reciprocal axes of the conventional cell."]}, "run_times": {"this_calculation": ["VASP, vdW-DF-cx single point (18 atoms, 15 k-points, spin-polarised, light settings): 2.4 min on 32 vCPUs (AMD EPYC).", "The learned potential PET-OMat, finite-difference Hessian to precondition DFT's relaxation, 2 runs (18 atoms): 10 s each on 4 vCPUs (AMD EPYC).", "VASP, vdW-DF-cx relaxation, 2 runs (18 atoms): 5.4 min (15 k-points, 5 steps) and 6.0 min (50 k-points, 3 steps) on 32 vCPUs (Intel Xeon).", "VASP, vdW-DF-cx single point with band energies (18 atoms, 24 k-points, bands at 115 k-points): 7.3 min on 32 vCPUs (Intel Xeon).", "Together these used 11 vCPU-hours."]}}